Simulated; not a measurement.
{"formula": "SrLa2Mn3O9", "space_group": "P-3m1", "property": "magnetocrystalline anisotropy and orbital moments", "method": {"name": "r²SCAN with spin–orbit coupling, by second variation with a local stand-in for r²SCAN's exchange–correlation kernel in the spins' response", "program": "dft", "known_error": "On 20 ferromagnetic metals in our tests, given their measured structures and orders, it had the measured easy direction for 15 and the anisotropy constant within a factor of two for 10, but another order can reverse its sign."}, "notes": ["The finest k-mesh has 2,304 points, with 103 empty bands and a smearing of 0.1 eV.", "An element's sites are numbered as they come in the structure.", "The remaining notes are on the crystal's structure and ground state.", "r²SCAN+U can choose the wrong magnetic order, or give one to a crystal that really has none."], "caution": "The crystal's structure or ground state is in some doubt; see the notes after the results.", "values": {"anisotropy_constant_MJ_per_m3": null}, "structure": {"cell": {"a": 5.482, "c": 6.71}, "sites": [["Sr", "1a", 0, 0, 0], ["La", "2d", "1/3", "2/3", 0.3312], ["Mn", "1b", 0, 0, 0.5], ["Mn", "2d", "1/3", "2/3", 0.835], ["O", "3e", 0.5, 0, 0], ["O", "6i", 0.1689, 0.8311, 0.66]], "relaxed_in": "r²SCAN+U (U = 1.7 eV on Mn)", "starting_structure": "a calculated one from the Alexandria database"}, "ground_state": {"method": "r²SCAN+U", "program": "dft", "energy_above_hull_meV_per_atom": 13, "magnetic_order": "ferromagnetic"}, "notes_on_the_results": {"notes": ["None of the figures below is given as a value, since it is an oxide or a halide that comes out as a metal, which is often false and then spoils the anisotropy.", "Spin–orbit coupling is added to the collinear state by second variation. In r²SCAN the spin moments within atomic spheres are Mn1 3.05, Mn2 3.13, O1 0.03, O2 0.03 μB. This calculation leaves out the U, so its moments and gap differ from the ground state's. The net spin moment gives μ₀M = 0.73 T.", "The easy axis comes out as c. Spins at right angles to it, along a, cost 0.0006 meV per magnetic atom more, so K = 0.0017 MJ/m³, to within about 0.0018 from the k-points and their smearing.", "Orbital moments within atomic spheres, in second variation, with the spins along c and then along a, and positive where parallel to the atom's spin: Mn1 −0.013 and −0.013; Mn2 −0.013 and −0.013 μB.", "The remaining notes are on the crystal's structure and ground state.", "The crystal lies 13 meV per atom above another structure of this formula, one from Alexandria in space group P-3c1.", "The Mn ions lie on a symmetry axis and, by a rough count from the net moment, may have their d level partly filled, and no run started from a Jahn–Teller distortion that alternates from ion to ion. So r²SCAN+U could have missed a gap that needs such a distortion, or an order of the orbitals or charges.", "The crystal comes out as a metal with its U, which suits insulators: a U favours moments, and an order of charges or orbitals that would open a gap can be missed."]}, "run_times": {"this_property": ["r²SCAN single point with force-theorem magnetic anisotropy, 2 runs (15 atoms, 288 k-points, spin-polarised): 36 s and 82 s (2,304-point k-mesh for the non-self-consistent bands) on 16 vCPUs (AMD EPYC).", "pymatgen, Ewald sums of magnetic dipoles: 1 s on 4 vCPUs (AMD EPYC).", "Together these used 32 vCPU-minutes."]}}